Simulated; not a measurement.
{"formula": "YbFe2O4", "space_group": "R-3m", "property": "relaxed structure and ground state", "method": {"name": "r²SCAN+D3", "program": "dft", "in_general": "The crystal is relaxed with density functional theory in a plane-wave PAW code, using r²SCAN+D3, with spin. That is r²SCAN, a meta-GGA functional, with the D3(BJ) correction for dispersion forces. DFT starts from a learned potential's guess (PET-MAD or PET-OMat) where that lies near the starting structure, and from the starting structure too where the guess goes far. A few collinear magnetic orders are tried wherever a moment survives, and the relaxation keeps the starting symmetry unless such an order lowers it. All this is at 0 K, for perfectly ordered crystals, without zero-point energy, spin–orbit coupling or a Hubbard U. D3 adds an attraction between pairs of atoms, whose strength goes by their elements and their numbers of neighbours. It is used with Becke–Johnson damping and without its three-body term. D4 has one, but its pair terms differ too, since they depend on charges and have other fitted numbers. In the binding between layers, chains or molecules, that difference outweighed the triples in about half of 38 crystals that we compared. For some elements the pairs' strength can change abruptly with the number of neighbours, which put steps of up to 75 meV per atom in the energies of their measured crystals as we scaled the cells. Such steps turned up with Cr, Mn, Fe, Co, Ni, Ge, Mo, Tc, Ru, Pd, In, Sn, W, Re, Tl and Pb, though seldom with some of them.", "caveats": ["r²SCAN binds trivalent Yb too weakly, by about 0.6 eV for each Yb atom beyond its usual error, and divalent YbCl₂ by 0.4, in our tests against measurement. It also puts Yb's filled 4f levels too high, which narrows the gap of a compound of divalent Yb or closes it.", "In our tests, without D3, r²SCAN made most magnetic metals' net moments too large, a few by over half. A weak moment can be several times too large, and even a large one may not be real.", "The ground state's runs didn't search the filling of the open d or f shell, so a state of lower energy, perhaps with a gap, may have been missed."]}, "notes": ["r²SCAN binds trivalent Yb too weakly, by about 0.6 eV for each Yb atom beyond its usual error, and divalent YbCl₂ by 0.4, in our tests against measurement. It also puts Yb's filled 4f levels too high, which narrows the gap of a compound of divalent Yb or closes it.", "In our tests, without D3, r²SCAN made most magnetic metals' net moments too large, a few by over half. A weak moment can be several times too large, and even a large one may not be real.", "The dispersion term of r²SCAN+D3 can change abruptly with an atom's number of neighbours. As we scaled measured crystals' cells, this put steps of up to 43 meV per atom in the energies of some with Fe. We didn't check this crystal or its elements' references for such a step. One could make its cell and energy wrong."], "structure": {"cell": {"a": 3.432, "c": 24.897}, "sites": [["Yb", "3a", 0, 0, 0], ["Fe", "6c", 0, 0, 0.2137], ["O", "6c", 0, 0, 0.1285], ["O", "6c", 0, 0, 0.2903]], "relaxed_in": "r²SCAN+D3", "starting_structure": "a measured one from the Crystallography Open Database", "before_relaxation": {"space_group": "R-3m", "cell": {"a": 3.455, "c": 25.054}, "sites": [["Yb", "3a", 0, 0, 0], ["Fe", "6c", 0, 0, 0.215], ["O", "6c", 0, 0, 0.1292], ["O", "6c", 0, 0, 0.2925]]}}, "values": {"volume_Å3_per_atom": 12.09, "density_g_per_cm3": 6.84, "formation_energy_eV_per_atom": -2.262, "band_gap_eV": 0.0, "magnetic_order": "antiferromagnetic", "net_spin_moment_μB_per_formula_unit": 0.0, "largest_atomic_spin_moment_μB": 3.55}, "measured": ["Measured at an unlisted temperature: a = 3.455 Å and c = 25.054 Å (Kato et al., Zeitschrift für Kristallographie, 1975; COD 9008251). The relaxed volume is 1.9% smaller. In the measured cell, the relaxed fractional coordinates put every atom within 0.06 Å of its measured place."], "notes_on_the_results": {"notes": ["Relaxed YbFe₂O₄: space group R-3m, 7 atoms in the primitive cell, 12.09 Å³ per atom, 6.84 g/cm³", "Neighbours: Yb has 6 O at 2.25 Å [YbO₆ octahedron, angles 81 to 99°]. Fe has 5 O (1 at 1.91, 3 at 1.99 and 1 at 2.12 Å) [FeO₅ trigonal bipyramid]. O1 has 4 Fe (3 at 1.99 and 1 at 2.12 Å). O2 has 1 Fe at 1.91 Å and 3 Yb at 2.25 Å. The shortest Fe–Fe distance is 3.07 Å, Yb–Yb 3.43 Å and Yb–Fe 3.58 Å.", "Formation energy: −2.262 eV per atom, from fcc Yb (space group Fm-3m), ferromagnetic bcc Fe (space group Im-3m) and O₂ molecules.", "Magnetism: undecided, since the lowest states are too close to rank with confidence. One has a net moment of 0.7 μB per formula unit, and the results here are for another, which is antiferromagnetic, with no net moment. Fe spins are opposed in 1/3 of the Fe–Fe pairs at 3.07 Å and in 2/3 at 3.43 Å. Yb spins are opposed in 2/3 of the Yb–Yb pairs at 3.43 Å. The moments within atomic spheres, whose radii are about 0.4 of each atom's shortest bond and so grow with it, are Yb ±0.74, Fe ±3.55, O1 ±0.14, O2 ±0.13 μB.", "This is the lowest state found from 17 collinear starts. On the structure relaxed from parallel spins, rougher runs with fewer k-points give the states these energies in meV per Yb or Fe atom, by the share of pairs that are opposed: this order (1/3 of Fe–Fe at 3.09 Å, 2/3 at 6.25 Å and 1/3 of Fe–Yb at 3.57 Å), −28; 1/3 of Fe–Fe at 3.09 Å, 1/3 at 6.25 Å and half of Fe–Yb at 3.57 Å, −27; 1/3 of Fe–Fe at 3.09 Å, 2/3 at 6.25 Å and 2/3 of Fe–Yb at 3.57 Å, −26; Fe opposed to Yb (none of Fe–Fe at 3.09 Å, none at 6.25 Å and all of Fe–Yb at 3.57 Å), −1.4; parallel, 0; all of Fe–Fe at 3.09 Å, all at 6.25 Å and half of Fe–Yb at 3.57 Å, +6.9. With each relaxed and with the full k-points, this state lies 35 meV per Yb or Fe atom below the state that parallel spins led to. The list leaves out further states, from −22 up.", "This order strains the crystal by up to 0.8% and shifts atoms by up to 0.06 Å, which is averaged out in the structure above.", "Band gap (r²SCAN+D3): none, so it is a metal. The density of states at the Fermi level, averaged over about 0.1 eV, is 1.03 per eV per atom."]}, "run_times": {"this_calculation": ["r²SCAN+D3 single point, 15 runs: from 5 s (7 atoms, 338 k-points, light settings) to 9.8 min (14 atoms, 169 k-points, spin-polarised, light settings) on 4 vCPUs, summing to 23 min.", "r²SCAN+D3 single point, 7 runs (14 atoms, 196 k-points, spin-polarised, light settings): 21 to 75 s each on 16 vCPUs, summing to 6.8 min.", "r²SCAN+D3 single point, 3 runs (14 atoms, 588 k-points, spin-polarised): 5.7 to 14 min each on 32 vCPUs, summing to 28 min.", "r²SCAN+D3 relaxation, 7 runs (spin-polarised): from 45 s (7 atoms, 578 k-points, 8 steps) to 26 min (14 atoms, 240 k-points, 7 steps) on 16 vCPUs, summing to 58 min.", "r²SCAN+D3 relaxation (14 atoms, 588 k-points, spin-polarised, 4 steps): 11 min on 32 vCPUs (AMD EPYC).", "r²SCAN+D3 relaxation, with its SCF unconverged, 4 runs (14 atoms, spin-polarised): from 68 s to 3.1 min (both of those: 240 k-points) on 16 vCPUs, summing to 8.9 min.", "r²SCAN+D3 single point, with its SCF unconverged (14 atoms, 588 k-points, spin-polarised): 2.7 min on 16 vCPUs (AMD EPYC).", "r²SCAN+D3 single point with band energies (14 atoms, 588 k-points, bands at 341 k-points, spin-polarised): 4.7 min on 16 vCPUs (Intel Xeon).", "s-dftd3, D3 dispersion energies at several volumes (7 atoms): 1 s on 4 vCPUs (Intel Xeon).", "Together these used 44 vCPU-hours."]}}